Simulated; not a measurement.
{"formula": "CsGaSnS4", "space_group": "P2_1/m", "property": "effective masses", "method": {"name": "r²SCAN+rVV10 without spin–orbit coupling or phonons, as the bare bands' conductivity masses, averaged over each edge's carriers at 300 K", "program": "The DFT code and BoltzTraP2 26.3.1", "known_error": "In our tests against HSE06 with spin–orbit coupling, r²SCAN's mean masses were 8% off for the electrons of 12 semiconductors and 13% off for the holes of nine, which were mostly too light."}, "notes": ["A carrier's mass is the harmonic mean over directions.", "The distance to the next band is the least at one k-point, among the states within 0.1 eV of the edge.", "Values are capped at 50 mₑ. A heavier mass is only rough, and the interpolation's noise can make it far too light.", "Coordinates of k are in the reciprocal axes of the conventional cell.", "The remaining notes are on the crystal's structure and ground state.", "The gap in r²SCAN+rVV10 is typically 20 to 30% too narrow, by our tests."], "caution": "Some of these results are doubtful; see the notes after them.", "values": {"electron_mass_mₑ": 1.3, "electron_masses_by_direction_mₑ": {"along b": 0.88, "along a": 1.2, "normal to the ab plane": 2.5}, "electron_density_of_states_mass_mₑ": 1.9, "effective_density_of_conduction_states_at_300_K_per_cm3": 6.5e+19, "conduction_bottom_at": "zone-boundary point k = (0.5, 0, −0.5)", "distance_to_the_next_conduction_band_eV": 0.07, "hole_mass_mₑ": 1.1, "hole_masses_by_direction_mₑ": {"along b": 0.4, "along a": 3.0, "normal to the ab plane": "over 50"}, "hole_density_of_states_mass_mₑ": 2.6, "effective_density_of_valence_states_at_300_K_per_cm3": 1.1e+20, "valence_top_at": "zone-boundary point k = (0, 0, 0.5)", "distance_to_the_next_valence_band_eV": 0.28}, "structure": {"cell": {"a": 6.171, "b": 7.354, "c": 9.329, "beta": 106.49}, "sites": [["Cs", "2e", 0.2299, 0.25, 0.4031], ["Ga", "2e", 0.6624, 0.25, 0.8163], ["Sn", "2e", 0.1723, 0.25, 0.8302], ["S", "2e", 0.8276, 0.25, 0.6233], ["S", "2e", 0.9773, 0.25, 1.0177], ["S", "4f", 0.4173, 0.0103, 0.7939]], "relaxed_in": "r²SCAN+rVV10", "starting_structure": "a calculated one from the Alexandria database"}, "ground_state": {"method": "r²SCAN+rVV10", "program": "dft", "energy_above_hull_meV_per_atom": 71, "magnetic_order": "none"}, "notes_on_the_results": {"notes": ["Holes, whose edge lies at the zone-boundary point k = (0, 0, 0.5): 0.40 mₑ along b, 3.02 along a and 220 normal to the ab plane, with a harmonic mean of 1.05. Their density-of-states mass, with all bands and valleys, is 2.65 mₑ. At the edge's own wavevector, the next band lies 0.35 eV lower. Among the states within 0.1 eV of the edge, that vertical distance falls to about 0.28 eV.", "HSE06 puts the conduction bottom at Γ, so the electrons' masses may differ from these.", "HSE06 puts the valence top at Γ, so the holes' masses may differ from these."]}, "run_times": {"this_property": ["r²SCAN+rVV10 single point with band energies, 6 runs (14 atoms, 24 k-points): from 10 s (bands at 48 k-points) to 24 s (bands at 320 k-points) on 16 vCPUs (Intel Xeon), summing to 97 s.", "BoltzTraP2, band interpolation and Boltzmann transport (14 atoms, 4 bands, 802 irreducible k-points): 28 s on 4 vCPUs (AMD EPYC).", "Together these used 28 vCPU-minutes."]}}